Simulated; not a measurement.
{"formula": "MgTa2Co2", "space_group": "P4/mbm", "property": "optical response and colour of a metal", "method": {"name": "r²SCAN", "program": "dft", "known_error": "In our tests on 21 metals, its reflectance near 633 nm missed the measured one by 4 percentage points in the median, but by 19 to 28 in copper, TiN and AuAl₂, and in an earlier test by 38 in VN."}, "notes": ["The spectrum is that of independent particles, without local fields or spin–orbit coupling. The free electrons' damping isn't calculated, but taken as 0.1 eV. The transitions between bands are smeared by 0.1 eV, and their lifetimes, which would smooth peaks and dips, are left out.", "A reflectance is a flat surface's at normal incidence, and the colour is that of its mirror reflection in daylight. They and ε are means over polarisations. The film is free-standing and has that mean ε, and the sunlight is AM1.5G. The sphere is far smaller than the wavelength, and a value for a range is a mean over photon energy. The dip is the lowest clear local minimum from 390 to 750 nm, and its place is only rough.", "These are the figures of the magnetic order that is given, and can change much with that order. The plasma energy and colour can be far off if the moments are false.", "The lowest plasmon is taken as the first energy at which ε₁ rises through zero with an ε₂ under 2, or under 5 if that zero is sharp. The strongest peak of energy loss can lie far higher. Over 8 eV ε₁ often grazes zero, so the plasmon can be many eV wide, and another zero could have counted. Its energy hasn't been tested against measurement.", "The remaining notes are on the crystal's structure and ground state.", "r²SCAN puts the magnetic metals Cr, Fe and Co too low in energy beside many of their compounds, so one that has been made can seem unstable, most of all where that element is among its competing phases.", "r²SCAN can give a metal moments that are too large, or that the real one lacks, and can choose the wrong order."], "structure": {"cell": {"a": 7.099, "c": 2.987}, "sites": [["Mg", "2a", 0, 0, 0], ["Ta", "4h", 0.1637, 0.6637, 0.5], ["Co", "4g", 0.37, 0.87, 0]], "relaxed_in": "r²SCAN", "starting_structure": "a calculated one from the Alexandria database"}, "values": {"unscreened_plasma_energy_of_free_electrons_eV": 2.42, "least_unscreened_plasma_energy_over_polarisations_eV": 2.19, "polarisation_of_plasmon_and_onset": "along c", "lowest_plasmon_eV": 17.26, "interband_onset_eV": null, "reflectance_percent": {"450 nm": 53, "550 nm": 52, "633 nm": 54, "650 nm": 54}, "permittivity_at_633_nm": {"ε1": 6.6, "ε2": 25}, "dip_in_reflectance": {"wavelength_nm": 520, "reflectance_percent": 52}, "interband_ε2": {"0.5 eV": 61, "0.75 eV": 40, "1 eV": 30, "1.25 eV": 26, "1.5 eV": 29, "2 eV": 24, "3 eV": 22, "5 eV": 11}, "colour_CIELAB": {"L*": 77, "a*": 1, "b*": -1, "C*": 2}, "sunlight_absorbed_by_an_opaque_piece_percent": 45, "daylight_through_a_10_nm_film_percent": 19, "width_of_hyperbolic_range_eV": 0.0, "absorption_of_a_small_sphere_in_water_um2_per_um3": {"400 to 700 nm": 10, "700 to 1350 nm": 4.1}, "mean_interband_ε2_from_800_to_2500_nm": 35}, "ground_state": {"method": "r²SCAN", "program": "dft", "energy_above_hull_meV_per_atom": 137, "magnetic_order": "antiferromagnetic"}, "notes_on_the_results": {"notes": ["The free electrons' plasma energy is 2.42 eV (2.2 across c and 2.8 along c). The plasmon is given for light polarised along c, where the crystal conducts best. That polarisation's ε₁ first rises through zero at 0.81 eV, but with an ε₂ of 33 that is too damped to count as a plasmon. The lowest zero that is sharp, or has little loss, is the plasmon at 17.26 eV.", "For light polarised along c, the ε₂ of the transitions between bands is already over 1 at 0.3 eV, the lowest energy that is looked at, so no onset is given. A clear window, in which it stays under 1 just above the plasmon, is looked for only where the plasmon lies under 5 eV.", "The absorption of a small sphere of it in water has no strong, clear peak between 0.5 and 5 eV, but rises to 47 μm² per μm³ by 5 eV. The sphere's plasmon needs ε₁ near −3.5 and a small ε₂.", "From 0.33 eV to 0.81 eV, ε₁ is negative for one polarisation and positive for another, and that is the widest of several such stretches. But to count as hyperbolic it has to be larger in size than ε₂ in both, and no such range is 0.05 eV wide. Within that stretch it comes nearest at 0.47 eV, where ε is 16 + 61i across c and −29 + 87i along c."]}, "run_times": {"this_property": ["r²SCAN single point with independent-particle optics (10 atoms, 550 k-points, 275-point k-mesh for the optics, 158 bands, k·p interpolation between the k-points, spin-polarised): 53 s on 16 vCPUs (AMD EPYC)."]}}